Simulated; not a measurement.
{"material": "amorphous Sc₀.₉Ga₀.₁O₁.₅ on 4H-SiC", "family": "amorphous insulators on GaN and silicon carbide", "design": {"channel": "4H-SiC", "host": "Sc", "guest": "Ga", "share": 0.1, "nitrogen": 0}, "what": "one periodic stack of amorphous Sc₀.₉Ga₀.₁O₁.₅ and 4H-SiC(0001), with two interfaces", "formula": "Ga4Sc36C120H24O72Si120", "method": "Quenched from the melt with the learned potential PET-MAD, and partly relaxed in r²SCAN with the channel's inner planes held. The barriers use this stack's line-up, HSE06 edges for the channel, and dielectric-dependent PBE0 edges for the vibrating glass. The channel is two mirrored halves, whose backs are capped with hydrogen and face each other across a gap.", "check_against_measurements": {"summary": "Barriers for holes were compared with 18 photoemission values from three groups, mostly of simple oxides on GaN. A change of insulator within one group's values was 0.63 eV off, against 1.03 eV for predicting no change, but among the metal oxides alone it was hardly better than predicting no change. Barriers for electrons failed the same check (1.6 eV off, no better than no change), and oxynitrides, the interface's own dipole and the other properties are unchecked.", "properties": {"barrier for holes": {"bar": "missed, with an error in a change of 0.63 eV, where 0.5 was allowed and predicting no change gives 1.03", "least_change_taken_as_resolved": "0.65 eV"}}, "failed": {"barrier for electrons": "an error in a change of 1.63 eV, against a bar of 0.50 and 1.60 for predicting no change"}}, "known_limit": "Against 12 measured cases on GaN and SiC, ten of this method's conduction edges were within about 0.8 eV, as often high as low. MgO's was about 3 eV too low, and that of an oxide of Al and Ti 1.5 eV too high. So a change in the barrier for electrons between insulators was no better than predicting none.", "caveats": ["By our own rule, a cell is partly crystallised if its cations' strongest Bragg peak is over half a perfect crystal's. Glassy ones have 0.15 to 0.4 of it, and some lie between.", "The hybrid's gaps of these glasses can miss those of real films by about 2 eV either way. Silica's is 9.9 eV against a measured 8.9 (Afanas'ev and Stesmans, 2000), and MgO's barriers on GaN are 2.3 eV for holes and 0.1 for electrons, against a measured 1.2 and 2.8 (Supardan and colleagues, 2019)."], "quench_ps": 13.8, "partly_crystallised": false, "strongest_bragg_peak_of_the_cations": 0.328, "barriers_ev": {"electrons": 1.072, "holes": 1.702}, "r2scan_gap_at_one_k_point_ev": 2.611, "largest_force_left_ev_angstrom": 0.041, "structure_from_learned_potential": {"lattice_angstrom": [[9.228, 5.328, 0.0], [-9.228, 5.328, 0.0], [0.0, 0.0, 43.408]], "sites_fractional": [["Si", 0.9995, 0.5035, 0.6319], ["Si", 0.1682, 0.8439, 0.6326], ["Si", 0.0021, 0.0087, 0.6307], ["Si", 0.1714, 0.3437, 0.632], ["Si", 0.3372, 0.6788, 0.6314], ["Si", 0.3358, 0.1768, 0.6316], ["Si", 0.506, 0.5113, 0.6313], ["Si", 0.6656, 0.84, 0.6311], ["Si", 0.5013, 0.0103, 0.6323], ["Si", 0.6718, 0.3418, 0.6319], ["Si", 0.8381, 0.6769, 0.6306], ["Si", 0.8357, 0.1723, 0.6334], ["C", 0.167, 0.6736, 0.6182], ["C", 0.3349, 0.0086, 0.6173], ["C", 0.1698, 0.1758, 0.6172], ["C", 0.3377, 0.5101, 0.6174], ["C", 0.5014, 0.8429, 0.617], ["C", 0.5038, 0.3415, 0.6176], ["C", 0.6696, 0.6752, 0.6165], ["C", 0.8335, 0.0056, 0.6174], ["C", 0.6696, 0.1735, 0.6178], ["C", 0.8358, 0.5066, 0.6169], ["C", 0.0041, 0.8425, 0.6166], ["C", 0.002, 0.3379, 0.6175], ["Si", 0.1665, 0.6678, 0.5739], ["Si", 0.3334, 0.0014, 0.5736], ["Si", 0.1672, 0.1683, 0.5734], ["Si", 0.334, 0.5018, 0.5736], ["Si", 0.5001, 0.835, 0.5733], ["Si", 0.5007, 0.3345, 0.5736], ["Si", 0.6669, 0.668, 0.5732], ["Si", 0.8331, 0.001, 0.5736], ["Si", 0.6672, 0.1677, 0.5739], ["Si", 0.8337, 0.5007, 0.5734], ["Si", 0.0009, 0.8348, 0.5733], ["Si", 0.0001, 0.3337, 0.5738], ["C", 0.1667, 0.5, 0.5589], ["C", 0.3333, 0.8333, 0.5589], ["C", 0.1667, 1.0, 0.5589], ["C", 0.3333, 0.3333, 0.5589], ["C", 0.5, 0.6667, 0.5589], ["C", 0.5, 0.1667, 0.5589], ["C", 0.6667, 0.5, 0.5589], ["C", 0.8333, 0.8333, 0.5589], ["C", 0.6667, 1.0, 0.5589], ["C", 0.8333, 0.3333, 0.5589], ["C", 0.0, 0.6667, 0.5589], ["C", 0.0, 0.1667, 0.5589], ["Si", 0.1667, 0.5, 0.5153], ["Si", 0.3333, 0.8333, 0.5153], ["Si", 0.1667, 1.0, 0.5153], ["Si", 0.3333, 0.3333, 0.5153], ["Si", 0.5, 0.6667, 0.5153], ["Si", 0.5, 0.1667, 0.5153], ["Si", 0.6667, 0.5, 0.5153], ["Si", 0.8333, 0.8333, 0.5153], ["Si", 0.6667, 1.0, 0.5153], ["Si", 0.8333, 0.3333, 0.5153], ["Si", 0.0, 0.6667, 0.5153], ["Si", 0.0, 0.1667, 0.5153], ["C", 0.1667, 0.6667, 0.5008], ["C", 0.3333, 0.0, 0.5008], ["C", 0.1667, 0.1667, 0.5008], ["C", 0.3333, 0.5, 0.5008], ["C", 0.5, 0.8333, 0.5008], ["C", 0.5, 0.3333, 0.5008], ["C", 0.6667, 0.6667, 0.5008], ["C", 0.8333, 0.0, 0.5008], ["C", 0.6667, 0.1667, 0.5008], ["C", 0.8333, 0.5, 0.5008], ["C", 0.0, 0.8333, 0.5008], ["C", 0.0, 0.3333, 0.5008], ["Si", 0.1667, 0.6667, 0.4573], ["Si", 0.3333, 0.0, 0.4573], ["Si", 0.1667, 0.1667, 0.4573], ["Si", 0.3333, 0.5, 0.4573], ["Si", 0.5, 0.8333, 0.4573], ["Si", 0.5, 0.3333, 0.4573], ["Si", 0.6667, 0.6667, 0.4573], ["Si", 0.8333, 0.0, 0.4573], ["Si", 0.6667, 0.1667, 0.4573], ["Si", 0.8333, 0.5, 0.4573], ["Si", 0.0, 0.8333, 0.4573], ["Si", 0.0, 0.3333, 0.4573], ["C", 1.0, 0.5, 0.4429], ["C", 0.1667, 0.8333, 0.4429], ["C", 0.0, 0.0, 0.4429], ["C", 0.1667, 0.3333, 0.4429], ["C", 0.3333, 0.6667, 0.4429], ["C", 0.3333, 0.1667, 0.4429], ["C", 0.5, 0.5, 0.4429], ["C", 0.6667, 0.8333, 0.4429], ["C", 0.5, 1.0, 0.4429], ["C", 0.6667, 0.3333, 0.4429], ["C", 0.8333, 0.6667, 0.4429], ["C", 0.8333, 0.1667, 0.4429], ["Si", 1.0, 0.5, 0.3993], ["Si", 0.1667, 0.8333, 0.3993], ["Si", 0.0, 0.0, 0.3993], ["Si", 0.1667, 0.3333, 0.3993], ["Si", 0.3333, 0.6667, 0.3993], ["Si", 0.3333, 0.1667, 0.3993], ["Si", 0.5, 0.5, 0.3993], ["Si", 0.6667, 0.8333, 0.3993], ["Si", 0.5, 1.0, 0.3993], ["Si", 0.6667, 0.3333, 0.3993], ["Si", 0.8333, 0.6667, 0.3993], ["Si", 0.8333, 0.1667, 0.3993], ["C", 0.1667, 0.6667, 0.3848], ["C", 0.3333, 0.0, 0.3848], ["C", 0.1667, 0.1667, 0.3848], ["C", 0.3333, 0.5, 0.3848], ["C", 0.5, 0.8333, 0.3848], ["C", 0.5, 0.3333, 0.3848], ["C", 0.6667, 0.6667, 0.3848], ["C", 0.8333, 0.0, 0.3848], ["C", 0.6667, 0.1667, 0.3848], ["C", 0.8333, 0.5, 0.3848], ["C", 0.0, 0.8333, 0.3848], ["C", 0.0, 0.3333, 0.3848], ["H", 0.1667, 0.6667, 0.3601], ["H", 0.3333, 0.0, 0.3601], ["H", 0.1667, 0.1667, 0.3601], ["H", 0.3333, 0.5, 0.3601], ["H", 0.5, 0.8333, 0.3601], ["H", 0.5, 0.3333, 0.3601], ["H", 0.6667, 0.6667, 0.3601], ["H", 0.8333, 0.0, 0.3601], ["H", 0.6667, 0.1667, 0.3601], ["H", 0.8333, 0.5, 0.3601], ["H", 0.0, 0.8333, 0.3601], ["H", 0.0, 0.3333, 0.3601], ["Si", 0.9991, 0.4949, 0.9988], ["Si", 0.1639, 0.8279, 0.9998], ["Si", 0.002, 0.9973, 0.9994], ["Si", 0.1641, 0.3271, 0.9993], ["Si", 0.3294, 0.6596, 0.9991], ["Si", 0.3326, 0.1635, 0.9992], ["Si", 0.497, 0.4941, 0.0001], ["Si", 0.6646, 0.8282, 0.0017], ["Si", 0.4959, 0.9962, 0.002], ["Si", 0.665, 0.3306, 0.9997], ["Si", 0.8319, 0.6642, 0.0003], ["Si", 0.8324, 0.1649, 0.0016], ["C", 0.165, 0.6628, 0.0139], ["C", 0.3291, 0.9964, 0.0144], ["C", 0.1666, 0.1639, 0.014], ["C", 0.3307, 0.4948, 0.0139], ["C", 0.4966, 0.828, 0.0145], ["C", 0.4976, 0.3295, 0.0144], ["C", 0.6636, 0.6612, 0.0147], ["C", 0.8335, 0.9968, 0.0142], ["C", 0.6647, 0.1637, 0.015], ["C", 0.8335, 0.4977, 0.0136], ["C", 0.9991, 0.8303, 0.0144], ["C", 0.0002, 0.3306, 0.0144], ["Si", 0.1663, 0.666, 0.0577], ["Si", 0.3323, 0.9995, 0.0581], ["Si", 0.1668, 0.1664, 0.0578], ["Si", 0.3327, 0.4989, 0.0578], ["Si", 0.499, 0.8321, 0.0582], ["Si", 0.4993, 0.3326, 0.0579], ["Si", 0.666, 0.6654, 0.0583], ["Si", 0.8337, 0.9995, 0.0581], ["Si", 0.6664, 0.1665, 0.0583], ["Si", 0.8337, 0.4998, 0.0576], ["Si", 0.0001, 0.833, 0.058], ["Si", 0.0004, 0.3333, 0.058], ["C", 0.1667, 0.5, 0.0724], ["C", 0.3333, 0.8333, 0.0724], ["C", 0.1667, 1.0, 0.0724], ["C", 0.3333, 0.3333, 0.0724], ["C", 0.5, 0.6667, 0.0724], ["C", 0.5, 0.1667, 0.0724], ["C", 0.6667, 0.5, 0.0724], ["C", 0.8333, 0.8333, 0.0724], ["C", 0.6667, 1.0, 0.0724], ["C", 0.8333, 0.3333, 0.0724], ["C", 0.0, 0.6667, 0.0724], ["C", 0.0, 0.1667, 0.0724], ["Si", 0.1667, 0.5, 0.116], ["Si", 0.3333, 0.8333, 0.116], ["Si", 0.1667, 1.0, 0.116], ["Si", 0.3333, 0.3333, 0.116], ["Si", 0.5, 0.6667, 0.116], ["Si", 0.5, 0.1667, 0.116], ["Si", 0.6667, 0.5, 0.116], ["Si", 0.8333, 0.8333, 0.116], ["Si", 0.6667, 1.0, 0.116], ["Si", 0.8333, 0.3333, 0.116], ["Si", 0.0, 0.6667, 0.116], ["Si", 0.0, 0.1667, 0.116], ["C", 0.1667, 0.6667, 0.1305], ["C", 0.3333, 0.0, 0.1305], ["C", 0.1667, 0.1667, 0.1305], ["C", 0.3333, 0.5, 0.1305], ["C", 0.5, 0.8333, 0.1305], ["C", 0.5, 0.3333, 0.1305], ["C", 0.6667, 0.6667, 0.1305], ["C", 0.8333, 0.0, 0.1305], ["C", 0.6667, 0.1667, 0.1305], ["C", 0.8333, 0.5, 0.1305], ["C", 0.0, 0.8333, 0.1305], ["C", 0.0, 0.3333, 0.1305], ["Si", 0.1667, 0.6667, 0.174], ["Si", 0.3333, 0.0, 0.174], ["Si", 0.1667, 0.1667, 0.174], ["Si", 0.3333, 0.5, 0.174], ["Si", 0.5, 0.8333, 0.174], ["Si", 0.5, 0.3333, 0.174], ["Si", 0.6667, 0.6667, 0.174], ["Si", 0.8333, 0.0, 0.174], ["Si", 0.6667, 0.1667, 0.174], ["Si", 0.8333, 0.5, 0.174], ["Si", 0.0, 0.8333, 0.174], ["Si", 0.0, 0.3333, 0.174], ["C", 1.0, 0.5, 0.1884], ["C", 0.1667, 0.8333, 0.1884], ["C", 0.0, 0.0, 0.1884], ["C", 0.1667, 0.3333, 0.1884], ["C", 0.3333, 0.6667, 0.1884], ["C", 0.3333, 0.1667, 0.1884], ["C", 0.5, 0.5, 0.1884], ["C", 0.6667, 0.8333, 0.1884], ["C", 0.5, 1.0, 0.1884], ["C", 0.6667, 0.3333, 0.1884], ["C", 0.8333, 0.6667, 0.1884], ["C", 0.8333, 0.1667, 0.1884], ["Si", 1.0, 0.5, 0.232], ["Si", 0.1667, 0.8333, 0.232], ["Si", 0.0, 0.0, 0.232], ["Si", 0.1667, 0.3333, 0.232], ["Si", 0.3333, 0.6667, 0.232], ["Si", 0.3333, 0.1667, 0.232], ["Si", 0.5, 0.5, 0.232], ["Si", 0.6667, 0.8333, 0.232], ["Si", 0.5, 1.0, 0.232], ["Si", 0.6667, 0.3333, 0.232], ["Si", 0.8333, 0.6667, 0.232], ["Si", 0.8333, 0.1667, 0.232], ["C", 0.1667, 0.6667, 0.2465], ["C", 0.3333, 0.0, 0.2465], ["C", 0.1667, 0.1667, 0.2465], ["C", 0.3333, 0.5, 0.2465], ["C", 0.5, 0.8333, 0.2465], ["C", 0.5, 0.3333, 0.2465], ["C", 0.6667, 0.6667, 0.2465], ["C", 0.8333, 0.0, 0.2465], ["C", 0.6667, 0.1667, 0.2465], ["C", 0.8333, 0.5, 0.2465], ["C", 0.0, 0.8333, 0.2465], ["C", 0.0, 0.3333, 0.2465], ["H", 0.1667, 0.6667, 0.2712], ["H", 0.3333, 0.0, 0.2712], ["H", 0.1667, 0.1667, 0.2712], ["H", 0.3333, 0.5, 0.2712], ["H", 0.5, 0.8333, 0.2712], ["H", 0.5, 0.3333, 0.2712], ["H", 0.6667, 0.6667, 0.2712], ["H", 0.8333, 0.0, 0.2712], ["H", 0.6667, 0.1667, 0.2712], ["H", 0.8333, 0.5, 0.2712], ["H", 0.0, 0.8333, 0.2712], ["H", 0.0, 0.3333, 0.2712], ["Sc", 0.8447, 0.9855, 0.8801], ["O", 0.8419, 0.6838, 0.6675], ["O", 0.4747, 0.2583, 0.7833], ["O", 0.1761, 0.8622, 0.6704], ["O", 0.6593, 0.4986, 0.9049], ["Sc", 0.1673, 0.5199, 0.6954], ["Sc", 0.6513, 0.6276, 0.8675], ["O", 0.0071, 0.4866, 0.9612], ["O", 0.301, 0.6471, 0.8516], ["O", 0.6633, 0.2697, 0.8425], ["O", 0.1507, 0.3123, 0.8492], ["O", 0.816, 0.805, 0.9063], ["Sc", 0.6478, 0.1426, 0.8765], ["O", 0.9847, 0.1428, 0.9118], ["O", 0.3276, 0.0255, 0.7223], ["Sc", 0.9838, 0.8178, 0.9314], ["Sc", 0.3267, 0.6579, 0.7579], ["O", 0.4721, 0.7462, 0.7942], ["O", 0.4821, 0.482, 0.8425], ["O", 0.4936, 0.854, 0.7287], ["O", 0.4872, 0.9522, 0.8455], ["O", 0.191, 0.6854, 0.7246], ["Sc", 0.6613, 0.6653, 0.9348], ["Sc", 0.6536, 0.9249, 0.8163], ["O", 0.3174, 0.3069, 0.9106], ["Sc", 0.3314, 0.86, 0.6996], ["O", 0.8216, 0.5029, 0.7256], ["O", 0.5255, 0.3721, 0.7199], ["O", 0.8154, 0.3045, 0.9018], ["O", 0.3432, 0.697, 0.6698], ["O", 0.9769, 0.9099, 0.7261], ["Sc", 0.462, 0.7896, 0.8785], ["Sc", 0.4838, 0.1281, 0.8168], ["Sc", 0.5072, 0.1904, 0.6983], ["O", 0.9773, 0.2584, 0.7927], ["Sc", 0.2972, 0.7892, 0.8174], ["O", 0.6505, 0.5838, 0.7765], ["Sc", 0.0041, 0.5879, 0.7528], ["O", 0.8124, 0.611, 0.8497], ["O", 0.8359, 0.1726, 0.671], ["Ga", 0.146, 0.1493, 0.932], ["O", 0.13, 0.7844, 0.8397], ["Ga", 0.6473, 0.0393, 0.7477], ["O", 0.3341, 0.1606, 0.9609], ["O", 0.3302, 0.1336, 0.848], ["Ga", 0.1395, 0.4731, 0.8598], ["O", 0.8284, 0.6785, 0.9627], ["O", 0.1635, 0.6398, 0.7863], ["Sc", 0.8424, 0.3215, 0.7018], ["Ga", 0.5254, 0.7211, 0.7006], ["Sc", 0.3423, 0.9903, 0.9314], ["O", 0.4905, 0.9914, 0.9641], ["Sc", 0.9543, 0.6316, 0.8172], ["O", 0.5022, 0.149, 0.9079], ["Sc", 0.8359, 0.9455, 0.7002], ["O", 0.6473, 0.8046, 0.8544], ["O", 0.026, 0.3941, 0.7288], ["O", 0.9976, 0.6597, 0.9084], ["O", 0.3372, 0.1895, 0.6701], ["O", 0.8287, 0.1648, 0.9636], ["Sc", 0.9966, 0.1093, 0.8174], ["O", 0.3174, 0.641, 0.9614], ["Sc", 0.6565, 0.4061, 0.7614], ["Sc", 0.6597, 0.9956, 0.9437], ["Sc", 0.2861, 0.1001, 0.7656], ["O", 0.656, 0.8427, 0.6692], ["Sc", 0.1465, 0.0153, 0.6995], ["O", 0.6903, 0.7291, 0.7192], ["Sc", 0.3502, 0.3679, 0.6998], ["O", 0.495, 0.4924, 0.9614], ["O", 0.162, 0.8219, 0.9613], ["O", 0.8094, 0.1047, 0.845], ["Sc", 0.7034, 0.5562, 0.6976], ["O", 0.3625, 0.5564, 0.7174], ["O", 0.6464, 0.088, 0.7896], ["O", 0.3247, 0.9669, 0.7922], ["O", 0.1897, 0.3644, 0.6698], ["O", 0.495, 0.638, 0.9059], ["O", 0.2969, 0.4627, 0.7744], ["O", 0.5164, 0.5219, 0.6694], ["Sc", 0.9645, 0.3092, 0.9293], ["O", 0.0047, 0.0178, 0.6683], ["Sc", 0.3229, 0.3062, 0.8619], ["O", 0.9947, 0.489, 0.6697], ["Sc", 0.8325, 0.2867, 0.8146], ["O", 0.491, 0.0186, 0.6702], ["O", 0.8214, 0.9221, 0.7962], ["Sc", 0.3268, 0.4887, 0.9311], ["O", 0.0036, 0.9919, 0.8544], ["O", 0.3294, 0.821, 0.9094], ["O", 0.97, 0.4662, 0.8467], ["O", 0.6537, 0.9747, 0.9001], ["O", 0.8119, 0.0478, 0.7343], ["Sc", 0.5243, 0.3219, 0.9307], ["Sc", 0.4757, 0.5498, 0.7993], ["O", 0.8403, 0.4447, 0.7869], ["Sc", 0.8453, 0.495, 0.8826], ["O", 0.1437, 0.1385, 0.7863], ["Sc", 0.1586, 0.654, 0.9312], ["O", 0.2088, 0.2052, 0.7264], ["O", 0.1633, 0.9923, 0.9109], ["O", 0.6565, 0.2008, 0.7283], ["O", 0.1613, 0.3171, 0.9607], ["O", 0.6781, 0.3459, 0.6704], ["O", 0.6564, 0.3299, 0.9629], ["Sc", 0.1135, 0.2845, 0.7592], ["O", 0.0181, 0.998, 0.9617], ["Sc", 0.159, 0.9533, 0.8627], ["Sc", 0.8288, 0.797, 0.7624], ["O", 0.661, 0.8263, 0.9635], ["O", 0.1506, 0.4797, 0.9065], ["O", 0.9622, 0.7293, 0.7763]]}, "structure_after_r2scan": {"lattice_angstrom": [[9.228, 5.328, 0.0], [-9.228, 5.328, 0.0], [0.0, 0.0, 43.408]], "sites_fractional": [["Si", 0.9976, 0.4993, 0.6321], ["Si", 0.1671, 0.8404, 0.6323], ["Si", 0.0003, 0.0051, 0.6304], ["Si", 0.1701, 0.3405, 0.6316], ["Si", 0.3362, 0.6757, 0.631], ["Si", 0.3342, 0.1735, 0.6313], ["Si", 0.5052, 0.5088, 0.6312], ["Si", 0.6652, 0.8372, 0.6307], ["Si", 0.5007, 0.0073, 0.6319], ["Si", 0.6704, 0.3387, 0.6317], ["Si", 0.8372, 0.6737, 0.6306], ["Si", 0.8349, 0.1693, 0.6322], ["C", 0.1656, 0.6703, 0.6183], ["C", 0.3341, 0.0058, 0.6172], ["C", 0.1682, 0.1726, 0.6171], ["C", 0.3369, 0.5075, 0.6172], ["C", 0.5008, 0.8404, 0.6169], ["C", 0.5025, 0.3389, 0.6176], ["C", 0.669, 0.6727, 0.6164], ["C", 0.8328, 0.0028, 0.6169], ["C", 0.6686, 0.1711, 0.6175], ["C", 0.8349, 0.504, 0.617], ["C", 0.0029, 0.8396, 0.6165], ["C", 0.0015, 0.3356, 0.6171], ["Si", 0.166, 0.6671, 0.574], ["Si", 0.3333, 0.001, 0.5736], ["Si", 0.1669, 0.1677, 0.5734], ["Si", 0.3339, 0.5014, 0.5736], ["Si", 0.5, 0.8346, 0.5733], ["Si", 0.5005, 0.3341, 0.5737], ["Si", 0.6669, 0.6676, 0.5732], ["Si", 0.833, 0.0002, 0.5734], ["Si", 0.6669, 0.1673, 0.5738], ["Si", 0.8336, 0.5002, 0.5735], ["Si", 0.0008, 0.8343, 0.5733], ["Si", 0.0001, 0.3334, 0.5737], ["C", 0.1667, 0.5, 0.5589], ["C", 0.3333, 0.8333, 0.5589], ["C", 0.1667, 1.0, 0.5589], ["C", 0.3333, 0.3333, 0.5589], ["C", 0.5, 0.6667, 0.5589], ["C", 0.5, 0.1667, 0.5589], ["C", 0.6667, 0.5, 0.5589], ["C", 0.8333, 0.8333, 0.5589], ["C", 0.6667, 1.0, 0.5589], ["C", 0.8333, 0.3333, 0.5589], ["C", 0.0, 0.6667, 0.5589], ["C", 0.0, 0.1667, 0.5589], ["Si", 0.1667, 0.5, 0.5153], ["Si", 0.3333, 0.8333, 0.5153], ["Si", 0.1667, 1.0, 0.5153], ["Si", 0.3333, 0.3333, 0.5153], ["Si", 0.5, 0.6667, 0.5153], ["Si", 0.5, 0.1667, 0.5153], ["Si", 0.6667, 0.5, 0.5153], ["Si", 0.8333, 0.8333, 0.5153], ["Si", 0.6667, 1.0, 0.5153], ["Si", 0.8333, 0.3333, 0.5153], ["Si", 0.0, 0.6667, 0.5153], ["Si", 0.0, 0.1667, 0.5153], ["C", 0.1667, 0.6667, 0.5008], ["C", 0.3333, 0.0, 0.5008], ["C", 0.1667, 0.1667, 0.5008], ["C", 0.3333, 0.5, 0.5008], ["C", 0.5, 0.8333, 0.5008], ["C", 0.5, 0.3333, 0.5008], ["C", 0.6667, 0.6667, 0.5008], ["C", 0.8333, 0.0, 0.5008], ["C", 0.6667, 0.1667, 0.5008], ["C", 0.8333, 0.5, 0.5008], ["C", 0.0, 0.8333, 0.5008], ["C", 0.0, 0.3333, 0.5008], ["Si", 0.1667, 0.6667, 0.4573], ["Si", 0.3333, 0.0, 0.4573], ["Si", 0.1667, 0.1667, 0.4573], ["Si", 0.3333, 0.5, 0.4573], ["Si", 0.5, 0.8333, 0.4573], ["Si", 0.5, 0.3333, 0.4573], ["Si", 0.6667, 0.6667, 0.4573], ["Si", 0.8333, 0.0, 0.4573], ["Si", 0.6667, 0.1667, 0.4573], ["Si", 0.8333, 0.5, 0.4573], ["Si", 0.0, 0.8333, 0.4573], ["Si", 0.0, 0.3333, 0.4573], ["C", 1.0, 0.5, 0.4429], ["C", 0.1667, 0.8333, 0.4429], ["C", 0.0, 0.0, 0.4429], ["C", 0.1667, 0.3333, 0.4429], ["C", 0.3333, 0.6667, 0.4429], ["C", 0.3333, 0.1667, 0.4429], ["C", 0.5, 0.5, 0.4429], ["C", 0.6667, 0.8333, 0.4429], ["C", 0.5, 1.0, 0.4429], ["C", 0.6667, 0.3333, 0.4429], ["C", 0.8333, 0.6667, 0.4429], ["C", 0.8333, 0.1667, 0.4429], ["Si", 1.0, 0.5, 0.3993], ["Si", 0.1667, 0.8333, 0.3993], ["Si", 0.0, 0.0, 0.3993], ["Si", 0.1667, 0.3333, 0.3993], ["Si", 0.3333, 0.6667, 0.3993], ["Si", 0.3333, 0.1667, 0.3993], ["Si", 0.5, 0.5, 0.3993], ["Si", 0.6667, 0.8333, 0.3993], ["Si", 0.5, 1.0, 0.3993], ["Si", 0.6667, 0.3333, 0.3993], ["Si", 0.8333, 0.6667, 0.3993], ["Si", 0.8333, 0.1667, 0.3993], ["C", 0.1667, 0.6667, 0.3848], ["C", 0.3333, 0.0, 0.3848], ["C", 0.1667, 0.1667, 0.3848], ["C", 0.3333, 0.5, 0.3848], ["C", 0.5, 0.8333, 0.3848], ["C", 0.5, 0.3333, 0.3848], ["C", 0.6667, 0.6667, 0.3848], ["C", 0.8333, 0.0, 0.3848], ["C", 0.6667, 0.1667, 0.3848], ["C", 0.8333, 0.5, 0.3848], ["C", 0.0, 0.8333, 0.3848], ["C", 0.0, 0.3333, 0.3848], ["H", 0.1667, 0.6667, 0.3601], ["H", 0.3333, 0.0, 0.3601], ["H", 0.1667, 0.1667, 0.3601], ["H", 0.3333, 0.5, 0.3601], ["H", 0.5, 0.8333, 0.3601], ["H", 0.5, 0.3333, 0.3601], ["H", 0.6667, 0.6667, 0.3601], ["H", 0.8333, 0.0, 0.3601], ["H", 0.6667, 0.1667, 0.3601], ["H", 0.8333, 0.5, 0.3601], ["H", 0.0, 0.8333, 0.3601], ["H", 0.0, 0.3333, 0.3601], ["Si", 0.9985, 0.493, 0.9986], ["Si", 0.1638, 0.826, 0.9997], ["Si", 0.0018, 0.9956, 0.9994], ["Si", 0.1635, 0.3252, 0.9992], ["Si", 0.3293, 0.6578, 0.9989], ["Si", 0.3322, 0.1618, 0.9991], ["Si", 0.4967, 0.4923, 1.0], ["Si", 0.6642, 0.8269, 0.0013], ["Si", 0.4958, 0.9947, 0.0018], ["Si", 0.6647, 0.3289, 0.9996], ["Si", 0.8315, 0.6625, 0.0002], ["Si", 0.8317, 0.163, 0.0014], ["C", 0.1648, 0.661, 0.0138], ["C", 0.3292, 0.9949, 0.0143], ["C", 0.1664, 0.1624, 0.014], ["C", 0.3305, 0.4932, 0.0137], ["C", 0.4965, 0.8268, 0.0143], ["C", 0.4975, 0.328, 0.0143], ["C", 0.6634, 0.6602, 0.0145], ["C", 0.8333, 0.9952, 0.0141], ["C", 0.6645, 0.1623, 0.0149], ["C", 0.8332, 0.4961, 0.0136], ["C", 0.999, 0.8287, 0.0143], ["C", 0.9995, 0.3287, 0.0143], ["Si", 0.1662, 0.6656, 0.0575], ["Si", 0.3322, 0.9992, 0.058], ["Si", 0.1668, 0.1662, 0.0577], ["Si", 0.3326, 0.4986, 0.0576], ["Si", 0.4989, 0.8317, 0.058], ["Si", 0.4992, 0.3323, 0.0578], ["Si", 0.6658, 0.6652, 0.0581], ["Si", 0.8337, 0.9992, 0.0579], ["Si", 0.6663, 0.1662, 0.0582], ["Si", 0.8336, 0.4994, 0.0575], ["Si", 0.0, 0.8326, 0.0578], ["Si", 0.0002, 0.3329, 0.0579], ["C", 0.1667, 0.5, 0.0724], ["C", 0.3333, 0.8333, 0.0724], ["C", 0.1667, 1.0, 0.0724], ["C", 0.3333, 0.3333, 0.0724], ["C", 0.5, 0.6667, 0.0724], ["C", 0.5, 0.1667, 0.0724], ["C", 0.6667, 0.5, 0.0724], ["C", 0.8333, 0.8333, 0.0724], ["C", 0.6667, 1.0, 0.0724], ["C", 0.8333, 0.3333, 0.0724], ["C", 0.0, 0.6667, 0.0724], ["C", 0.0, 0.1667, 0.0724], ["Si", 0.1667, 0.5, 0.116], ["Si", 0.3333, 0.8333, 0.116], ["Si", 0.1667, 1.0, 0.116], ["Si", 0.3333, 0.3333, 0.116], ["Si", 0.5, 0.6667, 0.116], ["Si", 0.5, 0.1667, 0.116], ["Si", 0.6667, 0.5, 0.116], ["Si", 0.8333, 0.8333, 0.116], ["Si", 0.6667, 1.0, 0.116], ["Si", 0.8333, 0.3333, 0.116], ["Si", 0.0, 0.6667, 0.116], ["Si", 0.0, 0.1667, 0.116], ["C", 0.1667, 0.6667, 0.1305], ["C", 0.3333, 0.0, 0.1305], ["C", 0.1667, 0.1667, 0.1305], ["C", 0.3333, 0.5, 0.1305], ["C", 0.5, 0.8333, 0.1305], ["C", 0.5, 0.3333, 0.1305], ["C", 0.6667, 0.6667, 0.1305], ["C", 0.8333, 0.0, 0.1305], ["C", 0.6667, 0.1667, 0.1305], ["C", 0.8333, 0.5, 0.1305], ["C", 0.0, 0.8333, 0.1305], ["C", 0.0, 0.3333, 0.1305], ["Si", 0.1667, 0.6667, 0.174], ["Si", 0.3333, 0.0, 0.174], ["Si", 0.1667, 0.1667, 0.174], ["Si", 0.3333, 0.5, 0.174], ["Si", 0.5, 0.8333, 0.174], ["Si", 0.5, 0.3333, 0.174], ["Si", 0.6667, 0.6667, 0.174], ["Si", 0.8333, 0.0, 0.174], ["Si", 0.6667, 0.1667, 0.174], ["Si", 0.8333, 0.5, 0.174], ["Si", 0.0, 0.8333, 0.174], ["Si", 0.0, 0.3333, 0.174], ["C", 1.0, 0.5, 0.1884], ["C", 0.1667, 0.8333, 0.1884], ["C", 0.0, 0.0, 0.1884], ["C", 0.1667, 0.3333, 0.1884], ["C", 0.3333, 0.6667, 0.1884], ["C", 0.3333, 0.1667, 0.1884], ["C", 0.5, 0.5, 0.1884], ["C", 0.6667, 0.8333, 0.1884], ["C", 0.5, 1.0, 0.1884], ["C", 0.6667, 0.3333, 0.1884], ["C", 0.8333, 0.6667, 0.1884], ["C", 0.8333, 0.1667, 0.1884], ["Si", 1.0, 0.5, 0.232], ["Si", 0.1667, 0.8333, 0.232], ["Si", 0.0, 0.0, 0.232], ["Si", 0.1667, 0.3333, 0.232], ["Si", 0.3333, 0.6667, 0.232], ["Si", 0.3333, 0.1667, 0.232], ["Si", 0.5, 0.5, 0.232], ["Si", 0.6667, 0.8333, 0.232], ["Si", 0.5, 1.0, 0.232], ["Si", 0.6667, 0.3333, 0.232], ["Si", 0.8333, 0.6667, 0.232], ["Si", 0.8333, 0.1667, 0.232], ["C", 0.1667, 0.6667, 0.2465], ["C", 0.3333, 0.0, 0.2465], ["C", 0.1667, 0.1667, 0.2465], ["C", 0.3333, 0.5, 0.2465], ["C", 0.5, 0.8333, 0.2465], ["C", 0.5, 0.3333, 0.2465], ["C", 0.6667, 0.6667, 0.2465], ["C", 0.8333, 0.0, 0.2465], ["C", 0.6667, 0.1667, 0.2465], ["C", 0.8333, 0.5, 0.2465], ["C", 0.0, 0.8333, 0.2465], ["C", 0.0, 0.3333, 0.2465], ["H", 0.1667, 0.6667, 0.2712], ["H", 0.3333, 0.0, 0.2712], ["H", 0.1667, 0.1667, 0.2712], ["H", 0.3333, 0.5, 0.2712], ["H", 0.5, 0.8333, 0.2712], ["H", 0.5, 0.3333, 0.2712], ["H", 0.6667, 0.6667, 0.2712], ["H", 0.8333, 0.0, 0.2712], ["H", 0.6667, 0.1667, 0.2712], ["H", 0.8333, 0.5, 0.2712], ["H", 0.0, 0.8333, 0.2712], ["H", 0.0, 0.3333, 0.2712], ["Sc", 0.845, 0.9779, 0.8796], ["O", 0.8403, 0.6789, 0.6675], ["O", 0.4721, 0.2444, 0.783], ["O", 0.1753, 0.857, 0.6703], ["O", 0.6605, 0.4928, 0.905], ["Sc", 0.165, 0.5143, 0.6947], ["Sc", 0.6475, 0.6152, 0.8674], ["O", 0.0072, 0.4839, 0.961], ["O", 0.3002, 0.636, 0.8517], ["O", 0.6603, 0.2563, 0.8419], ["O", 0.1486, 0.3015, 0.8491], ["O", 0.8163, 0.7993, 0.9064], ["Sc", 0.6473, 0.1353, 0.8766], ["O", 0.9854, 0.1377, 0.9116], ["O", 0.3241, 0.0179, 0.7216], ["Sc", 0.9839, 0.8139, 0.9319], ["Sc", 0.3277, 0.6473, 0.7574], ["O", 0.4714, 0.7318, 0.7939], ["O", 0.4792, 0.4683, 0.8425], ["O", 0.4976, 0.8502, 0.7283], ["O", 0.4858, 0.9396, 0.8448], ["O", 0.1917, 0.679, 0.7245], ["Sc", 0.6615, 0.6622, 0.9349], ["Sc", 0.6499, 0.9118, 0.8158], ["O", 0.3169, 0.302, 0.9105], ["Sc", 0.3312, 0.8537, 0.6991], ["O", 0.8213, 0.4921, 0.7256], ["O", 0.5239, 0.3666, 0.7194], ["O", 0.8162, 0.2971, 0.9016], ["O", 0.3417, 0.692, 0.6695], ["O", 0.9709, 0.911, 0.7265], ["Sc", 0.4619, 0.7815, 0.8782], ["Sc", 0.4791, 0.115, 0.817], ["Sc", 0.5048, 0.1855, 0.6975], ["O", 0.9746, 0.2441, 0.7922], ["Sc", 0.2945, 0.7753, 0.817], ["O", 0.6491, 0.5697, 0.7757], ["Sc", 0.0041, 0.5746, 0.7524], ["O", 0.81, 0.5992, 0.8496], ["O", 0.8348, 0.1636, 0.6697], ["Ga", 0.1466, 0.1448, 0.9322], ["O", 0.1272, 0.7721, 0.8388], ["Ga", 0.6427, 0.0335, 0.7475], ["O", 0.3329, 0.1576, 0.9606], ["O", 0.3241, 0.1179, 0.8478], ["Ga", 0.1382, 0.4623, 0.8599], ["O", 0.828, 0.6749, 0.9626], ["O", 0.1632, 0.6255, 0.786], ["Sc", 0.8415, 0.2902, 0.7044], ["Ga", 0.5264, 0.7114, 0.6995], ["Sc", 0.3418, 0.9859, 0.9314], ["O", 0.4908, 0.9892, 0.9638], ["Sc", 0.9503, 0.6169, 0.8168], ["O", 0.5025, 0.1444, 0.9077], ["Sc", 0.8337, 0.9469, 0.6998], ["O", 0.6475, 0.7948, 0.8542], ["O", 0.0324, 0.3884, 0.7292], ["O", 0.0005, 0.6589, 0.9079], ["O", 0.3343, 0.1842, 0.6699], ["O", 0.827, 0.1602, 0.9634], ["Sc", 0.9915, 0.0919, 0.816], ["O", 0.3178, 0.6383, 0.9611], ["Sc", 0.6544, 0.3897, 0.7604], ["Sc", 0.6585, 0.9928, 0.9431], ["Sc", 0.2848, 0.0861, 0.7653], ["O", 0.6564, 0.8386, 0.6689], ["Sc", 0.1426, 0.008, 0.6992], ["O", 0.692, 0.7262, 0.719], ["Sc", 0.3483, 0.3616, 0.6994], ["O", 0.4946, 0.4888, 0.9612], ["O", 0.1623, 0.8188, 0.9611], ["O", 0.808, 0.0924, 0.8443], ["Sc", 0.7051, 0.5455, 0.6972], ["O", 0.3632, 0.5515, 0.7166], ["O", 0.6452, 0.0763, 0.7894], ["O", 0.3253, 0.9532, 0.7914], ["O", 0.188, 0.3587, 0.6694], ["O", 0.4946, 0.6309, 0.9057], ["O", 0.298, 0.4515, 0.7733], ["O", 0.516, 0.5196, 0.6694], ["Sc", 0.9653, 0.3037, 0.9297], ["O", 0.0003, 0.0103, 0.6682], ["Sc", 0.3187, 0.2925, 0.8618], ["O", 0.9922, 0.4797, 0.6699], ["Sc", 0.832, 0.274, 0.8146], ["O", 0.4908, 0.0143, 0.6699], ["O", 0.8158, 0.9108, 0.7937], ["Sc", 0.3266, 0.4839, 0.9313], ["O", 0.9997, 0.9775, 0.8535], ["O", 0.3296, 0.8176, 0.9089], ["O", 0.9684, 0.4551, 0.8467], ["O", 0.653, 0.9666, 0.8998], ["O", 0.8159, 0.0818, 0.7288], ["Sc", 0.5237, 0.3173, 0.9309], ["Sc", 0.4745, 0.5349, 0.7987], ["O", 0.8396, 0.4309, 0.7865], ["Sc", 0.8471, 0.4902, 0.8832], ["O", 0.1423, 0.1253, 0.7858], ["Sc", 0.1595, 0.6504, 0.9312], ["O", 0.2068, 0.1979, 0.7258], ["O", 0.1625, 0.9879, 0.9107], ["O", 0.6457, 0.1964, 0.7298], ["O", 0.16, 0.314, 0.9605], ["O", 0.6733, 0.3402, 0.6701], ["O", 0.6569, 0.3265, 0.9627], ["Sc", 0.1138, 0.2737, 0.7589], ["O", 0.0186, 0.9946, 0.9617], ["Sc", 0.1537, 0.9375, 0.8629], ["Sc", 0.8251, 0.7787, 0.7616], ["O", 0.6599, 0.8244, 0.963], ["O", 0.1504, 0.4749, 0.9065], ["O", 0.9619, 0.7165, 0.7758]]}, "definitions": "The barrier for holes is the channel's valence edge less the insulator's, and that for electrons is the insulator's conduction edge less the channel's. By our own rule, the glass's valence edge passes over one filled level for every 20 anions, which in oxides usually puts it 0.2 to 0.7 eV under the highest, and with nitrogen can put it further. Its conduction edge passes over up to as many empty levels that are spread over fewer than ten atoms.", "run_times": ["r²SCAN and HSE06 on the channel's crystal (8 atoms): 8 s on 16 vCPUs (Intel Xeon).", "melt, quench and vibrations of the glass with PET-MAD, 6 runs (105 atoms): 1,717 to 2,238 s each on 4 vCPUs (AMD EPYC).", "r²SCAN relaxation of the glass in the DFT code, 6 runs (105 atoms): 118 to 232 s each on 16 vCPUs (AMD EPYC, Intel Xeon).", "levels of the glass in the DFT code, once with HSE06 and twice with dielectric-dependent PBE0, 6 runs (105 atoms): 243 to 508 s each on 16 vCPUs (AMD EPYC, Intel Xeon).", "melt and quench of the insulator on the channel with PET-MAD, 10 runs (280 atoms): 1,095 to 1,668 s each on 16 vCPUs (AMD EPYC).", "r²SCAN relaxation of the stack in the DFT code, 10 runs (376 atoms): 184 to 478 s each on 16 vCPUs (Intel Xeon)."]}